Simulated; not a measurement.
{"material": "amorphous Zn₀.₈Si₀.₂O₀.₈₇N₀.₂₂ on GaN", "family": "amorphous insulators on GaN and silicon carbide", "design": {"channel": "GaN", "host": "Zn", "guest": "Si", "share": 0.2, "nitrogen": 0.2}, "what": "one periodic stack of amorphous Zn₀.₈Si₀.₂O₀.₈₇N₀.₂₂ and GaN(0001), with two interfaces", "formula": "Ga120Zn56H18N136O69Si14", "method": "Quenched from the melt with the learned potential PET-MAD, and partly relaxed in r²SCAN with the channel's inner planes held. The barriers use this stack's line-up, HSE06 edges for the channel, and dielectric-dependent PBE0 edges for the vibrating glass. The channel is two mirrored halves, whose backs are capped with hydrogen and face each other across a gap.", "check_against_measurements": {"summary": "Barriers for holes were compared with 18 photoemission values from three groups, mostly of simple oxides on GaN. A change of insulator within one group's values was 0.63 eV off, against 1.03 eV for predicting no change, but among the metal oxides alone it was hardly better than predicting no change. Barriers for electrons failed the same check (1.6 eV off, no better than no change), and oxynitrides, the interface's own dipole and the other properties are unchecked.", "properties": {"barrier for holes": {"bar": "missed, with an error in a change of 0.63 eV, where 0.5 was allowed and predicting no change gives 1.03", "least_change_taken_as_resolved": "0.65 eV"}}, "failed": {"barrier for electrons": "an error in a change of 1.63 eV, against a bar of 0.50 and 1.60 for predicting no change"}}, "known_limit": "Against 12 measured cases on GaN and SiC, ten of this method's conduction edges were within about 0.8 eV, as often high as low. MgO's was about 3 eV too low, and that of an oxide of Al and Ti 1.5 eV too high. So a change in the barrier for electrons between insulators was no better than predicting none.", "caveats": ["By our own rule, a cell is partly crystallised if its cations' strongest Bragg peak is over half a perfect crystal's. Glassy ones have 0.15 to 0.4 of it, and some lie between.", "The hybrid's gaps of these glasses can miss those of real films by about 2 eV either way. Silica's is 9.9 eV against a measured 8.9 (Afanas'ev and Stesmans, 2000), and MgO's barriers on GaN are 2.3 eV for holes and 0.1 for electrons, against a measured 1.2 and 2.8 (Supardan and colleagues, 2019)."], "against_photoemission": "This very pair wasn't compared. In the check's ZnO on GaN, the barrier for holes is 0.71 eV below one group's measured value. Nitrogen moves the valence edge, and this design may miss by another amount.", "quench_ps": 14.7, "partly_crystallised": false, "strongest_bragg_peak_of_the_cations": 0.217, "barriers_ev": {"electrons": 0.138, "holes": 0.245}, "r2scan_gap_at_one_k_point_ev": 1.367, "largest_force_left_ev_angstrom": 0.076, "structure_from_learned_potential": {"lattice_angstrom": [[9.567, 5.524, 0.0], [-9.567, 5.524, 0.0], [0.0, 0.0, 49.838]], "sites_fractional": [["Ga", 0.9988, 0.4978, 0.5593], ["Ga", 0.1669, 0.8328, 0.5637], ["Ga", 0.0027, 0.0119, 0.567], ["Ga", 0.1678, 0.3345, 0.5605], ["Ga", 0.3311, 0.6675, 0.5606], ["Ga", 0.3276, 0.161, 0.5647], ["Ga", 0.496, 0.4996, 0.5616], ["Ga", 0.6642, 0.8299, 0.5627], ["Ga", 0.505, 0.0026, 0.5646], ["Ga", 0.6647, 0.3411, 0.5643], ["Ga", 0.8306, 0.6664, 0.5639], ["Ga", 0.8325, 0.168, 0.5631], ["N", 0.1642, 0.6682, 0.5488], ["N", 0.3345, 0.9979, 0.5507], ["N", 0.1649, 0.1664, 0.5503], ["N", 0.3321, 0.5017, 0.5484], ["N", 0.5001, 0.8345, 0.5504], ["N", 0.4958, 0.33, 0.5508], ["N", 0.6657, 0.665, 0.5496], ["N", 0.8328, 0.0005, 0.5513], ["N", 0.6684, 0.1744, 0.5515], ["N", 0.8317, 0.5014, 0.5502], ["N", 0.9999, 0.8398, 0.5528], ["N", 0.9976, 0.33, 0.5489], ["Ga", 0.1668, 0.6679, 0.5101], ["Ga", 0.3337, 0.9998, 0.5115], ["Ga", 0.1662, 0.1654, 0.5111], ["Ga", 0.3335, 0.5002, 0.5099], ["Ga", 0.5005, 0.8342, 0.5109], ["Ga", 0.4992, 0.3321, 0.5113], ["Ga", 0.6668, 0.6666, 0.5107], ["Ga", 0.8342, 0.0002, 0.5116], ["Ga", 0.6668, 0.1679, 0.5116], ["Ga", 0.8321, 0.5, 0.5107], ["Ga", 0.0002, 0.835, 0.5122], ["Ga", 0.9993, 0.3321, 0.5101], ["N", 0.0, 0.5, 0.498], ["N", 0.1667, 0.8333, 0.498], ["N", 0.0, 0.0, 0.498], ["N", 0.1667, 0.3333, 0.498], ["N", 0.3333, 0.6667, 0.498], ["N", 0.3333, 0.1667, 0.498], ["N", 0.5, 0.5, 0.498], ["N", 0.6667, 0.8333, 0.498], ["N", 0.5, 0.0, 0.498], ["N", 0.6667, 0.3333, 0.498], ["N", 0.8333, 0.6667, 0.498], ["N", 0.8333, 0.1667, 0.498], ["Ga", 0.0, 0.5, 0.4587], ["Ga", 0.1667, 0.8333, 0.4587], ["Ga", 0.0, 0.0, 0.4587], ["Ga", 0.1667, 0.3333, 0.4587], ["Ga", 0.3333, 0.6667, 0.4587], ["Ga", 0.3333, 0.1667, 0.4587], ["Ga", 0.5, 0.5, 0.4587], ["Ga", 0.6667, 0.8333, 0.4587], ["Ga", 0.5, 0.0, 0.4587], ["Ga", 0.6667, 0.3333, 0.4587], ["Ga", 0.8333, 0.6667, 0.4587], ["Ga", 0.8333, 0.1667, 0.4587], ["N", 0.1667, 0.6667, 0.4459], ["N", 0.3333, 1.0, 0.4459], ["N", 0.1667, 0.1667, 0.4459], ["N", 0.3333, 0.5, 0.4459], ["N", 0.5, 0.8333, 0.4459], ["N", 0.5, 0.3333, 0.4459], ["N", 0.6667, 0.6667, 0.4459], ["N", 0.8333, 1.0, 0.4459], ["N", 0.6667, 0.1667, 0.4459], ["N", 0.8333, 0.5, 0.4459], ["N", 0.0, 0.8333, 0.4459], ["N", 1.0, 0.3333, 0.4459], ["Ga", 0.1667, 0.6667, 0.4066], ["Ga", 0.3333, 1.0, 0.4066], ["Ga", 0.1667, 0.1667, 0.4066], ["Ga", 0.3333, 0.5, 0.4066], ["Ga", 0.5, 0.8333, 0.4066], ["Ga", 0.5, 0.3333, 0.4066], ["Ga", 0.6667, 0.6667, 0.4066], ["Ga", 0.8333, 1.0, 0.4066], ["Ga", 0.6667, 0.1667, 0.4066], ["Ga", 0.8333, 0.5, 0.4066], ["Ga", 0.0, 0.8333, 0.4066], ["Ga", 1.0, 0.3333, 0.4066], ["N", 0.0, 0.5, 0.3938], ["N", 0.1667, 0.8333, 0.3938], ["N", 0.0, 0.0, 0.3938], ["N", 0.1667, 0.3333, 0.3938], ["N", 0.3333, 0.6667, 0.3938], ["N", 0.3333, 0.1667, 0.3938], ["N", 0.5, 0.5, 0.3938], ["N", 0.6667, 0.8333, 0.3938], ["N", 0.5, 0.0, 0.3938], ["N", 0.6667, 0.3333, 0.3938], ["N", 0.8333, 0.6667, 0.3938], ["N", 0.8333, 0.1667, 0.3938], ["Ga", 0.0, 0.5, 0.3545], ["Ga", 0.1667, 0.8333, 0.3545], ["Ga", 0.0, 0.0, 0.3545], ["Ga", 0.1667, 0.3333, 0.3545], ["Ga", 0.3333, 0.6667, 0.3545], ["Ga", 0.3333, 0.1667, 0.3545], ["Ga", 0.5, 0.5, 0.3545], ["Ga", 0.6667, 0.8333, 0.3545], ["Ga", 0.5, 0.0, 0.3545], ["Ga", 0.6667, 0.3333, 0.3545], ["Ga", 0.8333, 0.6667, 0.3545], ["Ga", 0.8333, 0.1667, 0.3545], ["N", 0.1667, 0.6667, 0.3417], ["N", 0.3333, 1.0, 0.3417], ["N", 0.1667, 0.1667, 0.3417], ["N", 0.3333, 0.5, 0.3417], ["N", 0.5, 0.8333, 0.3417], ["N", 0.5, 0.3333, 0.3417], ["N", 0.6667, 0.6667, 0.3417], ["N", 0.8333, 1.0, 0.3417], ["N", 0.6667, 0.1667, 0.3417], ["N", 0.8333, 0.5, 0.3417], ["N", 0.0, 0.8333, 0.3417], ["N", 1.0, 0.3333, 0.3417], ["H", 0.3333, 1.0, 0.3212], ["H", 0.1667, 0.1667, 0.3212], ["H", 0.3333, 0.5, 0.3212], ["H", 0.5, 0.8333, 0.3212], ["H", 0.6667, 0.6667, 0.3212], ["H", 0.6667, 0.1667, 0.3212], ["H", 0.8333, 0.5, 0.3212], ["H", 0.0, 0.8333, 0.3212], ["H", 1.0, 0.3333, 0.3212], ["Ga", 0.0024, 0.5003, 0.9999], ["Ga", 0.1669, 0.8308, 0.0011], ["Ga", 0.0048, 0.0016, 0.9996], ["Ga", 0.1684, 0.3344, 0.9972], ["Ga", 0.3349, 0.6655, 0.9989], ["Ga", 0.335, 0.166, 0.9997], ["Ga", 0.4997, 0.4978, 0.0008], ["Ga", 0.6702, 0.8331, 0.0003], ["Ga", 0.5012, 0.0001, 0.0019], ["Ga", 0.6663, 0.3302, 0.0028], ["Ga", 0.8359, 0.6663, 0.0019], ["Ga", 0.8343, 0.1647, 0.999], ["N", 0.1691, 0.6658, 0.0129], ["N", 0.3323, 0.9974, 0.0132], ["N", 0.1691, 0.1679, 0.0123], ["N", 0.3337, 0.4993, 0.0127], ["N", 0.5024, 0.8327, 0.0123], ["N", 0.4997, 0.3322, 0.0139], ["N", 0.6686, 0.6657, 0.0128], ["N", 0.8367, 0.9988, 0.0126], ["N", 0.6701, 0.1654, 0.0138], ["N", 0.835, 0.4989, 0.0129], ["N", 0.0009, 0.8336, 0.0133], ["N", 0.0004, 0.3331, 0.0117], ["Ga", 0.1675, 0.6664, 0.052], ["Ga", 0.333, 0.0001, 0.0523], ["Ga", 0.1672, 0.1675, 0.0515], ["Ga", 0.3326, 0.4994, 0.0517], ["Ga", 0.5, 0.8326, 0.0519], ["Ga", 0.4992, 0.3331, 0.0526], ["Ga", 0.6666, 0.6665, 0.0523], ["Ga", 0.8341, 0.0001, 0.0518], ["Ga", 0.6679, 0.1663, 0.0526], ["Ga", 0.8341, 0.4998, 0.0524], ["Ga", 0.0005, 0.8343, 0.0524], ["Ga", 0.0005, 0.3331, 0.0513], ["N", 0.0, 0.5, 0.065], ["N", 0.1667, 0.8333, 0.065], ["N", 0.0, 0.0, 0.065], ["N", 0.1667, 0.3333, 0.065], ["N", 0.3333, 0.6667, 0.065], ["N", 0.3333, 0.1667, 0.065], ["N", 0.5, 0.5, 0.065], ["N", 0.6667, 0.8333, 0.065], ["N", 0.5, 0.0, 0.065], ["N", 0.6667, 0.3333, 0.065], ["N", 0.8333, 0.6667, 0.065], ["N", 0.8333, 0.1667, 0.065], ["Ga", 0.0, 0.5, 0.1042], ["Ga", 0.1667, 0.8333, 0.1042], ["Ga", 0.0, 0.0, 0.1042], ["Ga", 0.1667, 0.3333, 0.1042], ["Ga", 0.3333, 0.6667, 0.1042], ["Ga", 0.3333, 0.1667, 0.1042], ["Ga", 0.5, 0.5, 0.1042], ["Ga", 0.6667, 0.8333, 0.1042], ["Ga", 0.5, 0.0, 0.1042], ["Ga", 0.6667, 0.3333, 0.1042], ["Ga", 0.8333, 0.6667, 0.1042], ["Ga", 0.8333, 0.1667, 0.1042], ["N", 0.1667, 0.6667, 0.1171], ["N", 0.3333, 1.0, 0.1171], ["N", 0.1667, 0.1667, 0.1171], ["N", 0.3333, 0.5, 0.1171], ["N", 0.5, 0.8333, 0.1171], ["N", 0.5, 0.3333, 0.1171], ["N", 0.6667, 0.6667, 0.1171], ["N", 0.8333, 1.0, 0.1171], ["N", 0.6667, 0.1667, 0.1171], ["N", 0.8333, 0.5, 0.1171], ["N", 0.0, 0.8333, 0.1171], ["N", 1.0, 0.3333, 0.1171], ["Ga", 0.1667, 0.6667, 0.1563], ["Ga", 0.3333, 1.0, 0.1563], ["Ga", 0.1667, 0.1667, 0.1563], ["Ga", 0.3333, 0.5, 0.1563], ["Ga", 0.5, 0.8333, 0.1563], ["Ga", 0.5, 0.3333, 0.1563], ["Ga", 0.6667, 0.6667, 0.1563], ["Ga", 0.8333, 1.0, 0.1563], ["Ga", 0.6667, 0.1667, 0.1563], ["Ga", 0.8333, 0.5, 0.1563], ["Ga", 0.0, 0.8333, 0.1563], ["Ga", 1.0, 0.3333, 0.1563], ["N", 0.0, 0.5, 0.1692], ["N", 0.1667, 0.8333, 0.1692], ["N", 0.0, 0.0, 0.1692], ["N", 0.1667, 0.3333, 0.1692], ["N", 0.3333, 0.6667, 0.1692], ["N", 0.3333, 0.1667, 0.1692], ["N", 0.5, 0.5, 0.1692], ["N", 0.6667, 0.8333, 0.1692], ["N", 0.5, 0.0, 0.1692], ["N", 0.6667, 0.3333, 0.1692], ["N", 0.8333, 0.6667, 0.1692], ["N", 0.8333, 0.1667, 0.1692], ["Ga", 0.0, 0.5, 0.2084], ["Ga", 0.1667, 0.8333, 0.2084], ["Ga", 0.0, 0.0, 0.2084], ["Ga", 0.1667, 0.3333, 0.2084], ["Ga", 0.3333, 0.6667, 0.2084], ["Ga", 0.3333, 0.1667, 0.2084], ["Ga", 0.5, 0.5, 0.2084], ["Ga", 0.6667, 0.8333, 0.2084], ["Ga", 0.5, 0.0, 0.2084], ["Ga", 0.6667, 0.3333, 0.2084], ["Ga", 0.8333, 0.6667, 0.2084], ["Ga", 0.8333, 0.1667, 0.2084], ["N", 0.1667, 0.6667, 0.2213], ["N", 0.3333, 1.0, 0.2213], ["N", 0.1667, 0.1667, 0.2213], ["N", 0.3333, 0.5, 0.2213], ["N", 0.5, 0.8333, 0.2213], ["N", 0.5, 0.3333, 0.2213], ["N", 0.6667, 0.6667, 0.2213], ["N", 0.8333, 1.0, 0.2213], ["N", 0.6667, 0.1667, 0.2213], ["N", 0.8333, 0.5, 0.2213], ["N", 0.0, 0.8333, 0.2213], ["N", 1.0, 0.3333, 0.2213], ["H", 0.3333, 1.0, 0.2418], ["H", 0.1667, 0.1667, 0.2418], ["H", 0.3333, 0.5, 0.2418], ["H", 0.5, 0.8333, 0.2418], ["H", 0.6667, 0.6667, 0.2418], ["H", 0.6667, 0.1667, 0.2418], ["H", 0.8333, 0.5, 0.2418], ["H", 0.0, 0.8333, 0.2418], ["H", 1.0, 0.3333, 0.2418], ["Zn", 0.0029, 0.1725, 0.9461], ["Si", 0.1721, 0.1427, 0.8489], ["O", 0.1631, 0.5093, 0.6394], ["O", 0.1809, 0.7269, 0.8617], ["O", 0.6725, 0.826, 0.9623], ["O", 0.9301, 0.4011, 0.8419], ["O", 0.4561, 0.3487, 0.7031], ["Zn", 0.4943, 0.1541, 0.8344], ["Zn", 0.3472, 0.9983, 0.6103], ["N", 0.9342, 0.7353, 0.6923], ["Zn", 0.5015, 0.0075, 0.7293], ["Zn", 0.4119, 0.4067, 0.7771], ["O", 0.1619, 0.3506, 0.5977], ["O", 0.1882, 0.2943, 0.856], ["Si", 0.1571, 0.487, 0.6073], ["O", 0.318, 0.916, 0.7454], ["Zn", 0.1902, 0.0004, 0.9446], ["Si", 0.8018, 0.9855, 0.6764], ["N", 0.5572, 0.174, 0.8694], ["O", 0.6539, 0.1105, 0.7552], ["O", 0.3069, 0.7726, 0.8036], ["O", 0.6734, 0.3716, 0.6043], ["Si", 0.5119, 0.4939, 0.898], ["N", 0.2256, 0.5597, 0.7493], ["Zn", 0.5561, 0.6387, 0.6228], ["O", 0.5259, 0.6404, 0.9092], ["Zn", 0.7692, 0.6842, 0.6726], ["Si", 0.638, 0.1181, 0.6775], ["O", 0.6961, 0.8185, 0.6844], ["Zn", 0.4733, 0.7856, 0.6785], ["O", 0.6336, 0.8826, 0.8073], ["O", 0.2548, 0.3138, 0.7519], ["O", 0.2148, 0.0138, 0.6639], ["Zn", 0.1764, 0.3556, 0.6581], ["Zn", 0.1839, 0.8028, 0.8282], ["N", 0.3043, 0.1391, 0.6023], ["Zn", 0.0081, 0.658, 0.6126], ["N", 0.9876, 0.4496, 0.6927], ["O", 0.8526, 0.6614, 0.9628], ["Zn", 0.6607, 0.9958, 0.947], ["O", 0.7551, 0.8847, 0.7451], ["Zn", 0.4473, 0.533, 0.8388], ["O", 0.1618, 0.0985, 0.7178], ["O", 0.6656, 0.8136, 0.5998], ["O", 0.8274, 0.1655, 0.6012], ["Zn", 0.6677, 0.4868, 0.948], ["Si", 0.1203, 0.1657, 0.7429], ["O", 0.4484, 0.71, 0.8587], ["Zn", 0.1035, 0.8097, 0.8882], ["O", 0.8979, 0.9098, 0.8066], ["O", 0.7892, 0.3604, 0.7948], ["O", 0.4898, 0.1002, 0.7994], ["Zn", 0.7507, 0.8602, 0.7808], ["O", 0.133, 0.8142, 0.9637], ["O", 0.3054, 0.4925, 0.6874], ["Zn", 0.2732, 0.6375, 0.8785], ["Zn", 0.0865, 0.7667, 0.6716], ["O", 0.3396, 0.6654, 0.962], ["O", 0.7856, 0.954, 0.8694], ["O", 0.5296, 0.5599, 0.7343], ["Zn", 0.8221, 0.6562, 0.8968], ["Zn", 0.6026, 0.805, 0.8856], ["N", 0.8315, 0.66, 0.6024], ["O", 0.9963, 0.1404, 0.9059], ["O", 0.829, 0.1412, 0.9623], ["Zn", 0.47, 0.4583, 0.6703], ["N", 0.253, 0.764, 0.6686], ["N", 0.6404, 0.5516, 0.6469], ["O", 0.708, 0.2431, 0.6552], ["O", 0.1465, 0.9109, 0.803], ["Zn", 0.5949, 0.0648, 0.8917], ["Zn", 0.8905, 0.5448, 0.7041], ["O", 0.643, 0.3155, 0.9655], ["Zn", 0.2941, 0.6033, 0.785], ["O", 0.9939, 0.6753, 0.919], ["O", 0.1764, 0.8188, 0.6018], ["Zn", 0.956, 0.5644, 0.8537], ["Si", 0.9249, 0.9956, 0.8881], ["Zn", 0.1719, 0.3277, 0.8946], ["O", 0.3644, 0.3572, 0.9083], ["Zn", 0.1802, 0.5052, 0.9437], ["O", 0.5102, 0.5012, 0.9634], ["Zn", 0.9112, 0.3852, 0.6565], ["O", 0.1307, 0.1362, 0.8166], ["O", 0.8767, 0.5283, 0.6403], ["Si", 0.9074, 0.1186, 0.6231], ["Zn", 0.6418, 0.276, 0.7698], ["O", 0.5169, 0.0342, 0.9649], ["O", 0.0431, 0.0177, 0.8655], ["O", 0.5232, 0.3463, 0.7577], ["O", 0.4804, 0.4904, 0.598], ["Zn", 0.1766, 0.3509, 0.817], ["Zn", 0.3008, 0.7255, 0.633], ["Zn", 0.6435, 0.057, 0.793], ["Zn", 0.6564, 0.1918, 0.6174], ["N", 0.3648, 0.4969, 0.805], ["O", 0.2965, 0.6331, 0.5974], ["Zn", 0.1798, 0.5768, 0.6842], ["Zn", 0.3316, 0.3226, 0.9479], ["O", 0.9873, 0.2459, 0.6443], ["O", 0.4736, 0.7254, 0.6427], ["Zn", 0.8486, 0.8364, 0.6106], ["Zn", 0.788, 0.0692, 0.7364], ["Zn", 0.3204, 0.486, 0.7262], ["Si", 0.8877, 0.325, 0.8128], ["O", 0.3075, 0.2937, 0.6527], ["Zn", 0.8062, 0.9886, 0.8314], ["N", 0.6595, 0.4915, 0.9097], ["Zn", 0.3786, 0.3209, 0.6153], ["O", 0.8722, 0.8587, 0.9079], ["O", 0.7203, 0.4712, 0.7225], ["O", 0.0132, 0.5368, 0.9625], ["O", 0.4708, 0.8131, 0.7165], ["O", 0.014, 0.9984, 0.9616], ["O", 0.9323, 0.7059, 0.8655], ["N", 0.3546, 0.1628, 0.9615], ["O", 0.5357, 0.1748, 0.921], ["O", 0.0198, 0.4939, 0.5966], ["N", 0.76, 0.094, 0.6946], ["O", 0.0391, 0.3718, 0.7975], ["Si", 0.0036, 0.6703, 0.9507], ["Zn", 0.457, 0.7851, 0.8242], ["Zn", 0.3247, 0.9475, 0.7821], ["Zn", 0.021, 0.9286, 0.701], ["O", 0.962, 0.0328, 0.6799], ["O", 0.537, 0.9773, 0.66], ["Zn", 0.5842, 0.9068, 0.6229], ["Zn", 0.6116, 0.7543, 0.7226], ["O", 0.3057, 0.1239, 0.851], ["Zn", 0.9463, 0.2732, 0.7055], ["O", 0.7796, 0.996, 0.643], ["Zn", 0.497, 0.6638, 0.9468], ["Si", 0.0612, 0.9938, 0.7974], ["Zn", 0.8436, 0.8468, 0.9463], ["Zn", 0.2854, 0.7383, 0.7369], ["Zn", 0.3713, 0.1036, 0.8881], ["O", 0.1849, 0.5016, 0.9046], ["Zn", 0.1567, 0.0687, 0.63], ["Zn", 0.6333, 0.3326, 0.8912], ["O", 0.8098, 0.154, 0.817], ["O", 0.5176, 0.1179, 0.6972], ["N", 0.9894, 0.2056, 0.7385], ["Zn", 0.3591, 0.9682, 0.6727], ["N", 0.9866, 0.0316, 0.6084], ["O", 0.5288, 0.4934, 0.8659], ["O", 0.2166, 0.9746, 0.9077], ["Si", 0.5088, 0.1696, 0.9526], ["Zn", 0.2961, 0.1814, 0.6877], ["N", 0.5201, 0.0122, 0.6027], ["Si", 0.5635, 0.4305, 0.7281], ["O", 0.6022, 0.9337, 0.9117], ["Zn", 0.065, 0.3817, 0.7575], ["Si", 0.7403, 0.5169, 0.6238], ["N", 0.169, 0.3358, 0.9594], ["O", 0.0797, 0.0486, 0.7671]]}, "structure_after_r2scan": {"lattice_angstrom": [[9.567, 5.524, 0.0], [-9.567, 5.524, 0.0], [0.0, 0.0, 49.838]], "sites_fractional": [["Ga", 0.9985, 0.4975, 0.5594], ["Ga", 0.1664, 0.8326, 0.5637], ["Ga", 0.002, 0.0107, 0.5669], ["Ga", 0.1675, 0.3344, 0.5607], ["Ga", 0.3305, 0.6669, 0.5609], ["Ga", 0.3277, 0.1605, 0.5647], ["Ga", 0.4959, 0.4989, 0.5617], ["Ga", 0.6638, 0.8291, 0.5628], ["Ga", 0.504, 0.002, 0.5648], ["Ga", 0.6647, 0.3405, 0.5644], ["Ga", 0.8305, 0.6659, 0.5639], ["Ga", 0.8322, 0.1671, 0.5633], ["N", 0.1641, 0.6679, 0.5487], ["N", 0.3341, 0.9975, 0.5506], ["N", 0.1648, 0.1664, 0.5503], ["N", 0.332, 0.5016, 0.5484], ["N", 0.4996, 0.8337, 0.5504], ["N", 0.4961, 0.3297, 0.5507], ["N", 0.6654, 0.6644, 0.5496], ["N", 0.8321, 0.9999, 0.5511], ["N", 0.6684, 0.1737, 0.5514], ["N", 0.8317, 0.5008, 0.5501], ["N", 0.9994, 0.8392, 0.5525], ["N", 0.9971, 0.3295, 0.5489], ["Ga", 0.1669, 0.668, 0.5102], ["Ga", 0.3337, 0.9997, 0.5116], ["Ga", 0.1662, 0.1655, 0.5112], ["Ga", 0.3335, 0.5003, 0.5101], ["Ga", 0.5003, 0.8341, 0.5111], ["Ga", 0.4992, 0.3321, 0.5114], ["Ga", 0.6667, 0.6665, 0.5108], ["Ga", 0.8341, 0.0001, 0.5117], ["Ga", 0.6668, 0.1679, 0.5117], ["Ga", 0.8321, 0.5, 0.5108], ["Ga", 0.0002, 0.835, 0.5122], ["Ga", 0.9993, 0.332, 0.5102], ["N", 0.0, 0.5, 0.498], ["N", 0.1667, 0.8333, 0.498], ["N", 0.0, 0.0, 0.498], ["N", 0.1667, 0.3333, 0.498], ["N", 0.3333, 0.6667, 0.498], ["N", 0.3333, 0.1667, 0.498], ["N", 0.5, 0.5, 0.498], ["N", 0.6667, 0.8333, 0.498], ["N", 0.5, 0.0, 0.498], ["N", 0.6667, 0.3333, 0.498], ["N", 0.8333, 0.6667, 0.498], ["N", 0.8333, 0.1667, 0.498], ["Ga", 0.0, 0.5, 0.4587], ["Ga", 0.1667, 0.8333, 0.4587], ["Ga", 0.0, 0.0, 0.4587], ["Ga", 0.1667, 0.3333, 0.4587], ["Ga", 0.3333, 0.6667, 0.4587], ["Ga", 0.3333, 0.1667, 0.4587], ["Ga", 0.5, 0.5, 0.4587], ["Ga", 0.6667, 0.8333, 0.4587], ["Ga", 0.5, 0.0, 0.4587], ["Ga", 0.6667, 0.3333, 0.4587], ["Ga", 0.8333, 0.6667, 0.4587], ["Ga", 0.8333, 0.1667, 0.4587], ["N", 0.1667, 0.6667, 0.4459], ["N", 0.3333, 1.0, 0.4459], ["N", 0.1667, 0.1667, 0.4459], ["N", 0.3333, 0.5, 0.4459], ["N", 0.5, 0.8333, 0.4459], ["N", 0.5, 0.3333, 0.4459], ["N", 0.6667, 0.6667, 0.4459], ["N", 0.8333, 1.0, 0.4459], ["N", 0.6667, 0.1667, 0.4459], ["N", 0.8333, 0.5, 0.4459], ["N", 0.0, 0.8333, 0.4459], ["N", 1.0, 0.3333, 0.4459], ["Ga", 0.1667, 0.6667, 0.4066], ["Ga", 0.3333, 1.0, 0.4066], ["Ga", 0.1667, 0.1667, 0.4066], ["Ga", 0.3333, 0.5, 0.4066], ["Ga", 0.5, 0.8333, 0.4066], ["Ga", 0.5, 0.3333, 0.4066], ["Ga", 0.6667, 0.6667, 0.4066], ["Ga", 0.8333, 1.0, 0.4066], ["Ga", 0.6667, 0.1667, 0.4066], ["Ga", 0.8333, 0.5, 0.4066], ["Ga", 0.0, 0.8333, 0.4066], ["Ga", 1.0, 0.3333, 0.4066], ["N", 0.0, 0.5, 0.3938], ["N", 0.1667, 0.8333, 0.3938], ["N", 0.0, 0.0, 0.3938], ["N", 0.1667, 0.3333, 0.3938], ["N", 0.3333, 0.6667, 0.3938], ["N", 0.3333, 0.1667, 0.3938], ["N", 0.5, 0.5, 0.3938], ["N", 0.6667, 0.8333, 0.3938], ["N", 0.5, 0.0, 0.3938], ["N", 0.6667, 0.3333, 0.3938], ["N", 0.8333, 0.6667, 0.3938], ["N", 0.8333, 0.1667, 0.3938], ["Ga", 0.0, 0.5, 0.3545], ["Ga", 0.1667, 0.8333, 0.3545], ["Ga", 0.0, 0.0, 0.3545], ["Ga", 0.1667, 0.3333, 0.3545], ["Ga", 0.3333, 0.6667, 0.3545], ["Ga", 0.3333, 0.1667, 0.3545], ["Ga", 0.5, 0.5, 0.3545], ["Ga", 0.6667, 0.8333, 0.3545], ["Ga", 0.5, 0.0, 0.3545], ["Ga", 0.6667, 0.3333, 0.3545], ["Ga", 0.8333, 0.6667, 0.3545], ["Ga", 0.8333, 0.1667, 0.3545], ["N", 0.1667, 0.6667, 0.3417], ["N", 0.3333, 1.0, 0.3417], ["N", 0.1667, 0.1667, 0.3417], ["N", 0.3333, 0.5, 0.3417], ["N", 0.5, 0.8333, 0.3417], ["N", 0.5, 0.3333, 0.3417], ["N", 0.6667, 0.6667, 0.3417], ["N", 0.8333, 1.0, 0.3417], ["N", 0.6667, 0.1667, 0.3417], ["N", 0.8333, 0.5, 0.3417], ["N", 0.0, 0.8333, 0.3417], ["N", 1.0, 0.3333, 0.3417], ["H", 0.3333, 1.0, 0.3212], ["H", 0.1667, 0.1667, 0.3212], ["H", 0.3333, 0.5, 0.3212], ["H", 0.5, 0.8333, 0.3212], ["H", 0.6667, 0.6667, 0.3212], ["H", 0.6667, 0.1667, 0.3212], ["H", 0.8333, 0.5, 0.3212], ["H", 0.0, 0.8333, 0.3212], ["H", 1.0, 0.3333, 0.3212], ["Ga", 0.0023, 0.5008, 0.9997], ["Ga", 0.1667, 0.8313, 0.0009], ["Ga", 0.0047, 0.0021, 0.9995], ["Ga", 0.1685, 0.3351, 0.997], ["Ga", 0.3349, 0.6661, 0.9986], ["Ga", 0.3346, 0.1665, 0.9995], ["Ga", 0.4999, 0.4985, 0.0006], ["Ga", 0.6703, 0.8338, 0.0001], ["Ga", 0.5008, 0.0008, 0.0016], ["Ga", 0.666, 0.3305, 0.0024], ["Ga", 0.8358, 0.667, 0.0017], ["Ga", 0.8342, 0.1653, 0.9988], ["N", 0.169, 0.6662, 0.0128], ["N", 0.3321, 0.9977, 0.0131], ["N", 0.1691, 0.1685, 0.0122], ["N", 0.3341, 0.5001, 0.0126], ["N", 0.5025, 0.8336, 0.0122], ["N", 0.5, 0.3328, 0.0138], ["N", 0.6689, 0.6665, 0.0128], ["N", 0.8368, 0.9996, 0.0126], ["N", 0.6699, 0.1659, 0.0137], ["N", 0.8347, 0.4992, 0.0128], ["N", 0.001, 0.834, 0.0132], ["N", 0.0004, 0.3339, 0.0116], ["Ga", 0.1675, 0.6665, 0.0519], ["Ga", 0.3329, 0.0001, 0.0522], ["Ga", 0.1672, 0.1676, 0.0514], ["Ga", 0.3326, 0.4995, 0.0516], ["Ga", 0.4999, 0.8328, 0.0518], ["Ga", 0.4992, 0.3332, 0.0525], ["Ga", 0.6666, 0.6666, 0.0522], ["Ga", 0.8341, 0.0003, 0.0518], ["Ga", 0.6679, 0.1665, 0.0525], ["Ga", 0.834, 0.4999, 0.0523], ["Ga", 0.0004, 0.8343, 0.0523], ["Ga", 0.0004, 0.3332, 0.0512], ["N", 0.0, 0.5, 0.065], ["N", 0.1667, 0.8333, 0.065], ["N", 0.0, 0.0, 0.065], ["N", 0.1667, 0.3333, 0.065], ["N", 0.3333, 0.6667, 0.065], ["N", 0.3333, 0.1667, 0.065], ["N", 0.5, 0.5, 0.065], ["N", 0.6667, 0.8333, 0.065], ["N", 0.5, 0.0, 0.065], ["N", 0.6667, 0.3333, 0.065], ["N", 0.8333, 0.6667, 0.065], ["N", 0.8333, 0.1667, 0.065], ["Ga", 0.0, 0.5, 0.1042], ["Ga", 0.1667, 0.8333, 0.1042], ["Ga", 0.0, 0.0, 0.1042], ["Ga", 0.1667, 0.3333, 0.1042], ["Ga", 0.3333, 0.6667, 0.1042], ["Ga", 0.3333, 0.1667, 0.1042], ["Ga", 0.5, 0.5, 0.1042], ["Ga", 0.6667, 0.8333, 0.1042], ["Ga", 0.5, 0.0, 0.1042], ["Ga", 0.6667, 0.3333, 0.1042], ["Ga", 0.8333, 0.6667, 0.1042], ["Ga", 0.8333, 0.1667, 0.1042], ["N", 0.1667, 0.6667, 0.1171], ["N", 0.3333, 1.0, 0.1171], ["N", 0.1667, 0.1667, 0.1171], ["N", 0.3333, 0.5, 0.1171], ["N", 0.5, 0.8333, 0.1171], ["N", 0.5, 0.3333, 0.1171], ["N", 0.6667, 0.6667, 0.1171], ["N", 0.8333, 1.0, 0.1171], ["N", 0.6667, 0.1667, 0.1171], ["N", 0.8333, 0.5, 0.1171], ["N", 0.0, 0.8333, 0.1171], ["N", 1.0, 0.3333, 0.1171], ["Ga", 0.1667, 0.6667, 0.1563], ["Ga", 0.3333, 1.0, 0.1563], ["Ga", 0.1667, 0.1667, 0.1563], ["Ga", 0.3333, 0.5, 0.1563], ["Ga", 0.5, 0.8333, 0.1563], ["Ga", 0.5, 0.3333, 0.1563], ["Ga", 0.6667, 0.6667, 0.1563], ["Ga", 0.8333, 1.0, 0.1563], ["Ga", 0.6667, 0.1667, 0.1563], ["Ga", 0.8333, 0.5, 0.1563], ["Ga", 0.0, 0.8333, 0.1563], ["Ga", 1.0, 0.3333, 0.1563], ["N", 0.0, 0.5, 0.1692], ["N", 0.1667, 0.8333, 0.1692], ["N", 0.0, 0.0, 0.1692], ["N", 0.1667, 0.3333, 0.1692], ["N", 0.3333, 0.6667, 0.1692], ["N", 0.3333, 0.1667, 0.1692], ["N", 0.5, 0.5, 0.1692], ["N", 0.6667, 0.8333, 0.1692], ["N", 0.5, 0.0, 0.1692], ["N", 0.6667, 0.3333, 0.1692], ["N", 0.8333, 0.6667, 0.1692], ["N", 0.8333, 0.1667, 0.1692], ["Ga", 0.0, 0.5, 0.2084], ["Ga", 0.1667, 0.8333, 0.2084], ["Ga", 0.0, 0.0, 0.2084], ["Ga", 0.1667, 0.3333, 0.2084], ["Ga", 0.3333, 0.6667, 0.2084], ["Ga", 0.3333, 0.1667, 0.2084], ["Ga", 0.5, 0.5, 0.2084], ["Ga", 0.6667, 0.8333, 0.2084], ["Ga", 0.5, 0.0, 0.2084], ["Ga", 0.6667, 0.3333, 0.2084], ["Ga", 0.8333, 0.6667, 0.2084], ["Ga", 0.8333, 0.1667, 0.2084], ["N", 0.1667, 0.6667, 0.2213], ["N", 0.3333, 1.0, 0.2213], ["N", 0.1667, 0.1667, 0.2213], ["N", 0.3333, 0.5, 0.2213], ["N", 0.5, 0.8333, 0.2213], ["N", 0.5, 0.3333, 0.2213], ["N", 0.6667, 0.6667, 0.2213], ["N", 0.8333, 1.0, 0.2213], ["N", 0.6667, 0.1667, 0.2213], ["N", 0.8333, 0.5, 0.2213], ["N", 0.0, 0.8333, 0.2213], ["N", 1.0, 0.3333, 0.2213], ["H", 0.3333, 1.0, 0.2418], ["H", 0.1667, 0.1667, 0.2418], ["H", 0.3333, 0.5, 0.2418], ["H", 0.5, 0.8333, 0.2418], ["H", 0.6667, 0.6667, 0.2418], ["H", 0.6667, 0.1667, 0.2418], ["H", 0.8333, 0.5, 0.2418], ["H", 0.0, 0.8333, 0.2418], ["H", 1.0, 0.3333, 0.2418], ["Zn", 0.0027, 0.1738, 0.946], ["Si", 0.1742, 0.1454, 0.8492], ["O", 0.1595, 0.508, 0.6395], ["O", 0.1823, 0.7307, 0.8617], ["O", 0.673, 0.8273, 0.9622], ["O", 0.9341, 0.4087, 0.8411], ["O", 0.4542, 0.343, 0.7026], ["Zn", 0.4924, 0.1509, 0.8342], ["Zn", 0.3469, 0.9974, 0.6117], ["N", 0.9335, 0.7329, 0.6924], ["Zn", 0.5039, 0.0067, 0.7294], ["Zn", 0.4135, 0.4093, 0.7765], ["O", 0.1621, 0.3513, 0.5976], ["O", 0.1924, 0.2981, 0.856], ["Si", 0.1556, 0.4866, 0.6075], ["O", 0.3187, 0.9173, 0.7449], ["Zn", 0.1886, 0.0011, 0.9443], ["Si", 0.8032, 0.9818, 0.6761], ["N", 0.5605, 0.1756, 0.8689], ["O", 0.6561, 0.1106, 0.7552], ["O", 0.3073, 0.7739, 0.8034], ["O", 0.6735, 0.3704, 0.6038], ["Si", 0.5128, 0.4957, 0.8978], ["N", 0.2241, 0.5588, 0.7486], ["Zn", 0.5548, 0.6368, 0.623], ["O", 0.5261, 0.6418, 0.9091], ["Zn", 0.769, 0.6821, 0.6725], ["Si", 0.642, 0.1164, 0.6775], ["O", 0.6944, 0.8155, 0.6842], ["Zn", 0.4757, 0.7828, 0.6787], ["O", 0.6351, 0.8847, 0.8073], ["O", 0.2561, 0.3136, 0.7516], ["O", 0.2189, 0.0125, 0.6629], ["Zn", 0.1764, 0.3572, 0.6588], ["Zn", 0.1861, 0.8051, 0.8279], ["N", 0.304, 0.1377, 0.6021], ["Zn", 0.0093, 0.6592, 0.6134], ["N", 0.9891, 0.4489, 0.6923], ["O", 0.8524, 0.662, 0.9626], ["Zn", 0.6599, 0.9967, 0.9468], ["O", 0.7561, 0.8811, 0.7452], ["Zn", 0.4483, 0.5353, 0.8384], ["O", 0.1596, 0.0956, 0.718], ["O", 0.6639, 0.8113, 0.5997], ["O", 0.828, 0.1642, 0.6011], ["Zn", 0.6673, 0.4871, 0.9476], ["Si", 0.1207, 0.1652, 0.743], ["O", 0.4491, 0.7127, 0.8586], ["Zn", 0.1039, 0.8142, 0.888], ["O", 0.8991, 0.9131, 0.807], ["O", 0.7941, 0.3648, 0.7937], ["O", 0.4892, 0.1006, 0.7991], ["Zn", 0.7527, 0.8602, 0.7811], ["O", 0.1326, 0.8147, 0.9635], ["O", 0.3081, 0.4935, 0.687], ["Zn", 0.274, 0.64, 0.8784], ["Zn", 0.0915, 0.7743, 0.6724], ["O", 0.3395, 0.6656, 0.9618], ["O", 0.7856, 0.9577, 0.8694], ["O", 0.5287, 0.556, 0.7337], ["Zn", 0.8231, 0.6591, 0.8969], ["Zn", 0.6034, 0.8065, 0.8854], ["N", 0.8315, 0.6588, 0.6022], ["O", 0.9961, 0.144, 0.9059], ["O", 0.8284, 0.1425, 0.9622], ["Zn", 0.4719, 0.4554, 0.6702], ["N", 0.2548, 0.7652, 0.669], ["N", 0.6403, 0.5499, 0.6465], ["O", 0.7101, 0.2409, 0.6551], ["O", 0.1467, 0.9115, 0.8029], ["Zn", 0.5968, 0.0666, 0.8915], ["Zn", 0.8904, 0.5424, 0.7037], ["O", 0.6418, 0.3152, 0.9651], ["Zn", 0.2925, 0.6039, 0.7845], ["O", 0.9942, 0.6772, 0.9189], ["O", 0.1741, 0.8194, 0.6015], ["Zn", 0.9588, 0.5698, 0.8538], ["Si", 0.9246, 0.9994, 0.8882], ["Zn", 0.1729, 0.3297, 0.8945], ["O", 0.3655, 0.3593, 0.9082], ["Zn", 0.1805, 0.5065, 0.9433], ["O", 0.5109, 0.5024, 0.9633], ["Zn", 0.9137, 0.3848, 0.6561], ["O", 0.1336, 0.1383, 0.8169], ["O", 0.876, 0.525, 0.6399], ["Si", 0.9081, 0.1167, 0.623], ["Zn", 0.6446, 0.2772, 0.7691], ["O", 0.5153, 0.0344, 0.9646], ["O", 0.0432, 0.022, 0.8657], ["O", 0.5228, 0.3438, 0.7573], ["O", 0.4793, 0.4884, 0.5979], ["Zn", 0.18, 0.3538, 0.8168], ["Zn", 0.2997, 0.7237, 0.6337], ["Zn", 0.6434, 0.0581, 0.793], ["Zn", 0.6559, 0.1906, 0.6177], ["N", 0.3673, 0.5001, 0.8045], ["O", 0.2947, 0.6332, 0.5975], ["Zn", 0.1821, 0.5795, 0.6851], ["Zn", 0.3325, 0.3244, 0.9477], ["O", 0.9887, 0.2436, 0.6441], ["O", 0.4722, 0.7232, 0.6426], ["Zn", 0.8459, 0.8341, 0.6114], ["Zn", 0.7893, 0.066, 0.7362], ["Zn", 0.3196, 0.485, 0.7258], ["Si", 0.8894, 0.3282, 0.8124], ["O", 0.3065, 0.2938, 0.6528], ["Zn", 0.8069, 0.9934, 0.8314], ["N", 0.6604, 0.4931, 0.9093], ["Zn", 0.3749, 0.3192, 0.6155], ["O", 0.8723, 0.8621, 0.9078], ["O", 0.7181, 0.4664, 0.7218], ["O", 0.0125, 0.5373, 0.9622], ["O", 0.472, 0.8119, 0.7166], ["O", 0.0134, 0.9994, 0.9616], ["O", 0.9325, 0.71, 0.8655], ["N", 0.3532, 0.1631, 0.9613], ["O", 0.5325, 0.1748, 0.9208], ["O", 0.0192, 0.4938, 0.5964], ["N", 0.7652, 0.093, 0.6942], ["O", 0.0395, 0.3689, 0.7973], ["Si", 0.003, 0.671, 0.9506], ["Zn", 0.4579, 0.7867, 0.824], ["Zn", 0.3239, 0.9491, 0.7816], ["Zn", 0.0153, 0.923, 0.703], ["O", 0.962, 0.0228, 0.6789], ["O", 0.5406, 0.9754, 0.6601], ["Zn", 0.5837, 0.9055, 0.6231], ["Zn", 0.6109, 0.7517, 0.7229], ["O", 0.3062, 0.124, 0.8514], ["Zn", 0.9482, 0.2732, 0.7053], ["O", 0.781, 0.9925, 0.6426], ["Zn", 0.4978, 0.6648, 0.9467], ["Si", 0.0623, 0.9958, 0.7978], ["Zn", 0.844, 0.8491, 0.9461], ["Zn", 0.2859, 0.739, 0.7369], ["Zn", 0.3739, 0.1069, 0.8884], ["O", 0.1848, 0.503, 0.9043], ["Zn", 0.1538, 0.0647, 0.6296], ["Zn", 0.6342, 0.3344, 0.8905], ["O", 0.8077, 0.1577, 0.8173], ["O", 0.522, 0.1161, 0.6972], ["N", 0.99, 0.204, 0.7381], ["Zn", 0.3637, 0.9686, 0.6731], ["N", 0.9855, 0.0296, 0.6076], ["O", 0.5299, 0.4964, 0.8658], ["O", 0.2143, 0.9796, 0.9073], ["Si", 0.5069, 0.1696, 0.9523], ["Zn", 0.289, 0.1775, 0.6872], ["N", 0.5196, 0.0112, 0.6027], ["Si", 0.5614, 0.4257, 0.7276], ["O", 0.6013, 0.9346, 0.9116], ["Zn", 0.0659, 0.3802, 0.7572], ["Si", 0.7404, 0.5154, 0.6237], ["N", 0.1693, 0.3371, 0.9591], ["O", 0.0808, 0.0497, 0.7675]]}, "definitions": "The barrier for holes is the channel's valence edge less the insulator's, and that for electrons is the insulator's conduction edge less the channel's. By our own rule, the glass's valence edge passes over one filled level for every 20 anions, which in oxides usually puts it 0.2 to 0.7 eV under the highest, and with nitrogen can put it further. Its conduction edge passes over up to as many empty levels that are spread over fewer than ten atoms.", "run_times": ["r²SCAN and HSE06 on the channel's crystal (4 atoms): 11 s on 16 vCPUs (Intel Xeon).", "melt, quench and vibrations of the glass with PET-MAD, 6 runs (136 atoms): 2,108 to 3,114 s each on 4 vCPUs (AMD EPYC, Intel Xeon).", "r²SCAN relaxation of the glass in the DFT code, 6 runs (136 atoms): 397 to 1,046 s each on 16 vCPUs (AMD EPYC, Intel Xeon).", "levels of the glass in the DFT code, once with HSE06 and twice with dielectric-dependent PBE0, 6 runs (136 atoms): 532 to 1,501 s each on 16 vCPUs (AMD EPYC, Intel Xeon).", "melt and quench of the insulator on the channel with PET-MAD, 10 runs (323 atoms): 772 to 1,917 s each on 16 vCPUs (AMD EPYC, Intel Xeon).", "r²SCAN relaxation of the stack in the DFT code, 10 runs (413 atoms): 379 to 1,086 s each on 16 vCPUs (AMD EPYC, Intel Xeon)."]}